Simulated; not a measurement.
{"formula": "HgNiPaSe3", "space_group": "P-1", "property": "electric field gradients and quadrupole couplings", "method": {"name": "r²SCAN+rVV10", "program": "our DFT code", "known_error": "These runs use our DFT code's usual PAW data, as the ground state did."}, "notes": ["The gradients are for atoms at rest. Vzz is the tensor's principal value of largest size. A coupling is the size of eQVzz/h, for the isotope's tabulated quadrupole moment Q (Stone, IAEA, INDC(NDS)-0833, 2021). A site's number counts its element's sites in the structure's order.", "Spin–orbit coupling is left out, which can move the gradients at and beside Hg and Pa. In our tests it moved some heavy elements' by next to nothing, and Bi's in Bi₂Se₃ by over half.", "We haven't compared a gradient at Hg with measurement, so the known error doesn't cover it.", "The gradients are those of the magnetic state, whose order, uneven filling of the orbitals or slight distortion can give a site a gradient or an asymmetry that the structure's symmetry forbids. Where it makes a site's atoms differ, the largest is given. An NQR line leaves out the hyperfine field of that order, which would split it.", "The remaining notes are on the crystal's structure and ground state.", "Few compounds of Pa have been made, so a missing competing phase is likelier than usual.", "r²SCAN's large moments can open a gap in a chalcogenide or pnictide of Fe, Co or Ni that is really a metal, as FeSe is, though a real gap may also be over twice as wide.", "r²SCAN+rVV10 can choose the wrong magnetic order, or give one to a crystal that really has none."], "caution": "Some of these results are doubtful; see the notes after them.", "values": {"sites": {"Hg": {"Vzz_1e21_V_per_m2": 2.38, "asymmetry": 0.69, "Vzz_axis": "at 61° to its shortest bond (to Se)", "isotope": "201Hg", "quadrupole_coupling_size_MHz": 22.3, "highest_NQR_line_MHz": 12.0}, "Ni": {"Vzz_1e21_V_per_m2": 4.33, "asymmetry": 0.6, "isotope": "61Ni", "quadrupole_coupling_size_MHz": 17.0, "highest_NQR_line_MHz": 8.98}, "Pa": {"Vzz_1e21_V_per_m2": null}, "Se1": {"Vzz_1e21_V_per_m2": 15.2, "asymmetry": 0.31}, "Se2": {"Vzz_1e21_V_per_m2": 3.0, "asymmetry": 0.66}, "Se3": {"Vzz_1e21_V_per_m2": -16.9, "asymmetry": 0.89}}}, "structure": {"cell": {"a": 3.97, "b": 9.58, "c": 9.731, "alpha": 65.58, "beta": 89.46, "gamma": 89.69}, "sites": [["Hg", "2i", 0.2402, 0.2374, 0.2881], ["Ni", "2i", 0.2223, 0.5843, 0.4192], ["Pa", "2i", 0.2523, 0.1713, 0.811], ["Se", "2i", 0.2454, 0.8525, 0.3739], ["Se", "2i", 0.2521, 0.8438, 0.9742], ["Se", "2i", 0.2673, 0.4818, 0.6869]], "relaxed_in": "r²SCAN+rVV10", "starting_structure": "a calculated one from the Alexandria database"}, "ground_state": {"method": "r²SCAN+rVV10", "program": "our DFT code", "energy_above_hull_meV_per_atom": 103, "magnetic_order": "antiferromagnetic"}, "notes_on_the_results": {"notes": ["In 10²¹ V/m², Vzz comes out as +14.2 (asymmetry 0.34) at Pa. That isn't given as a value, since the f shell may be partly filled, and this calculation can't be relied on for which of its orbitals are filled.", "The gradient at Ni is less sure than the known error says. In our repeats of gradients over 0.3 × 10²¹ V/m² that passed our other checks, our DFT code's and VASP's sizes differed by over a quarter at 17 of 48 sites of Ni, against 4% of the sites of most other elements.", "Where the asymmetry is near 1, Vzz's sign and axis say little.", "The remaining notes are on the crystal's structure and ground state.", "The crystal's relaxation began in space group P2_1/m with 12 atoms in the primitive cell, and didn't keep that symmetry.", "Against the structure on which the magnetic orders were first compared, the lowest one's relaxation strains the crystal by up to 1.6% and shifts atoms by up to 0.11 Å.", "The ground state's band edges weren't searched for again with spin–orbit coupling, so its gap with that may be too wide."]}, "run_times": {"this_property": ["Our DFT code, r²SCAN+rVV10 single point with electric field gradients (24 atoms, 64 k-points, spin-polarised): 2.7 min on 16 vCPUs (Intel Xeon)."]}}